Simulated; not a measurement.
{"formula": "Na3Cd2SbO6", "space_group": "C2/m", "property": "electric field gradients and quadrupole couplings", "method": {"name": "r²SCAN", "program": "dft", "known_error": "In our tests on 74 crystals, 83 quadrupole couplings of various elements lay typically 10% from the measured ones, and within 25% four times in five, though small ones can be far off."}, "notes": ["The gradients are for atoms at rest. Vzz is the tensor's principal value of largest size. A coupling is the size of eQVzz/h, for the isotope's tabulated quadrupole moment Q (Stone, IAEA, INDC(NDS)-0833, 2021). A site's number counts its element's sites in the structure's order.", "Spin–orbit coupling is left out, which can move the gradients at and beside Sb. In our tests it moved some heavy elements' by next to nothing, and Bi's in Bi₂Se₃ by over half.", "The remaining notes are on the crystal's structure and ground state.", "The gap of an oxide of Zn, Cd, In or tetravalent Sn in r²SCAN is often half the real one."], "caution": "Some of these results are doubtful; see the notes after them.", "values": {"sites": {"Na1": {"Vzz_1e21_V_per_m2": 1.79, "asymmetry": 0.9, "isotope": "23Na", "quadrupole_coupling_size_MHz": 4.51, "highest_NQR_line_MHz": 2.54}, "Na2": {"Vzz_1e21_V_per_m2": -1.02, "asymmetry": 0.23, "isotope": "23Na", "quadrupole_coupling_size_MHz": 2.56, "highest_NQR_line_MHz": 1.29}, "Cd": {"Vzz_1e21_V_per_m2": 6.63, "asymmetry": 0.24}, "Sb": {"Vzz_1e21_V_per_m2": -2.05, "asymmetry": 0.49, "Vzz_axis": "at 13° to its shortest bond (to O)", "isotope": "121Sb", "quadrupole_coupling_size_MHz": 26.9, "highest_NQR_line_MHz": 7.75}, "O1": {"Vzz_1e21_V_per_m2": 7.07, "asymmetry": 0.25, "isotope": "17O", "quadrupole_coupling_size_MHz": 4.38, "highest_NQR_line_MHz": 1.3}, "O2": {"Vzz_1e21_V_per_m2": 6.84, "asymmetry": 0.16, "isotope": "17O", "quadrupole_coupling_size_MHz": 4.24, "highest_NQR_line_MHz": 1.26}}}, "structure": {"cell": {"a": 5.693, "b": 9.811, "c": 5.739, "beta": 109.93}, "sites": [["Na", "2a", 0, 0, 0], ["Na", "4g", 0, 0.3312, 0], ["Cd", "4h", 0, 0.1667, 0.5], ["Sb", "2d", 0, 0.5, 0.5], ["O", "4i", 0.2793, 0, 0.7095], ["O", "8j", 0.2183, 0.3532, 0.7171]], "relaxed_in": "r²SCAN", "starting_structure": "a calculated one, made by putting other elements into a structure from the Materials Project or the Crystallography Open Database and relaxing it with the learned potential PET-OMat"}, "ground_state": {"method": "r²SCAN", "program": "dft", "energy_above_hull_meV_per_atom": 0, "magnetic_order": "none"}, "notes_on_the_results": {"notes": ["By Löwdin's projections, Sb's p orbital along the axis of Vzz holds 0.63 electrons, and the two across it 0.63 each on average. These counts move charge from anions to cations, so they compare only between sites with like neighbours, and to about 0.03 electron. In our tests an imbalance of under 0.2 electron followed the gradient poorly.", "Where the asymmetry is near 1, Vzz's sign and axis say little."]}, "run_times": {"this_property": ["r²SCAN single point with electric field gradients (12 atoms, 256 k-points): 25 s on 4 vCPUs (Intel Xeon).", "r²SCAN single point (12 atoms, 256 k-points): 35 s on 4 vCPUs (Intel Xeon).", "Together these used 4.0 vCPU-minutes."]}}